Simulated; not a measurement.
{"formula": "PbS", "space_group": "Fm-3m", "property": "the optical frequencies, with the atoms that move in each", "method": {"name": "lattice dynamics at Γ, starting from the crystal as relaxed in LDA", "program": "our DFT code", "run_in": "LDA", "as_run": ["Our DFT code calculated the vibrations at Γ by perturbation theory in LDA, for the relaxed crystal."], "in_general": "The harmonic frequencies at the zone centre of the primitive cell are calculated in the ground state's own method and magnetic order, for a metal or an insulator. They leave out the longitudinal shift, anharmonicity and the rest of the zone, so they can't show that a crystal is stable. Against 15 or more crystals' measurements, r²SCAN's and HSE06's highest frequency was typically 2 or 3% off, more if soft. Our DFT code gives the force constants, or VASP the forces on displaced atoms, from which our own scripts take them. The scripts impose the crystal's symmetry and the acoustic sum rule, and find the modes."}, "notes": ["Our DFT code calculated the vibrations at Γ by perturbation theory in LDA, for the relaxed crystal."], "values": {"lowest_optical_vibration_at_Γ_in_cm⁻¹": 78, "highest_vibration_at_Γ_without_the_longitudinal_shift_in_cm⁻¹": 78}, "structure": {"cell": {"a": 5.843}, "sites": [["Pb", "4a", 0, 0, 0], ["S", "4b", 0.5, 0.5, 0.5]], "relaxed_in": "LDA", "starting_structure": "a measured one from the Crystallography Open Database"}, "notes_on_the_results": {"notes": ["Optical vibrations at Γ in cm⁻¹: 78 (×3). Its kinetic energy is 87% S and 13% Pb. In a polar crystal these are the transverse frequencies.", "Each element's frequency in cm⁻¹, if one of its atoms moved in every primitive cell, all in step, with the other atoms held, as a root mean square over sites and directions: Pb 28 and S 72. The root mean square of all the frequencies at Γ, with the three acoustic ones as zero, is 55 cm⁻¹."]}, "run_times": {"this_calculation": ["Our DFT code, LDA DFPT Γ-point phonons with their ground state (2 atoms, 16×16×16 k-mesh): 38 s on 4 vCPUs (Intel Xeon)."]}}